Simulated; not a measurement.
{"formula": "C11H19NO", "space_group": "P2_1", "property": "Bader charges", "method": {"name": "r²SCAN+rVV10, with Bader's analysis of the density", "program": "our DFT code", "known_error": "In our tests on over 100 crystals, our DFT code's and VASP's mean charges of an element differed by 0.01 e in the median, and by about 0.3 e at most, in perchlorates, where our DFT code's match a calculation with all the electrons."}, "notes": ["Sites are numbered by element in the order of the structure's list, and are given only where an element's atoms differ by 0.05 e or more.", "A Bader charge is not an oxidation state: in a salt it's usually smaller, and in an alloy it also counts how the atoms share the space.", "Our own script averages the atoms' charges, and gives any maximum of the density on a bond between two like atoms of a non-metal or metalloid to those atoms.", "The remaining notes are on the crystal's structure and ground state.", "In a crystal of molecules, the gap in r²SCAN+rVV10 was typically 35 to 45% narrower than by G₀W₀ in our tests."], "structure": {"cell": {"a": 7.522, "b": 5.453, "c": 11.987, "beta": 97.52}, "sites": [["C", "2a", -0.0086, 0.0057, 0.1619], ["C", "2a", 0.1778, 0.0608, 0.216], ["C", "2a", 0.1838, 0.9613, 0.6821], ["C", "2a", 0.1946, 0.6099, 0.5535], ["C", "2a", 0.2343, 1, 0.3229], ["C", "2a", 0.2473, 0.4578, 0.1282], ["C", "2a", 0.2797, 0.7528, 0.6338], ["C", "2a", 0.3007, 0.186, 0.1429], ["C", "2a", 0.42, 0.0404, 0.3822], ["C", "2a", 0.4757, 0.7258, 0.6787], ["C", "2a", 0.4967, 0.1594, 0.1956], ["H", "2a", -0.0097, 0.8599, 0.0991], ["H", "2a", 0.0692, 0.666, 0.8829], ["H", "2a", 0.0931, 0.4495, 0.7753], ["H", "2a", 0.039, 0.9493, 0.6584], ["H", "2a", 0.0532, 0.6373, 0.5248], ["H", "2a", 0.1038, 0.4674, 0.0985], ["H", "2a", 0.1412, 0.908, 0.3711], ["H", "2a", 0.2095, 0.9693, 0.7739], ["H", "2a", 0.2294, 0.1371, 0.6515], ["H", "2a", 0.2611, 0.4653, 0.5128], ["H", "2a", 0.2685, 0.5521, 0.2092], ["H", "2a", 0.2952, 0.9042, 0.0378], ["H", "2a", 0.3164, 0.5027, 0.9724], ["H", "2a", 0.4147, 0.0958, 0.4696], ["H", "2a", 0.4187, 0.7698, 0.8521], ["H", "2a", 0.4763, 0.5838, 0.0676], ["H", "2a", 0.4629, 0.4675, 0.8128], ["H", "2a", 0.4631, 0.4073, 0.3298], ["H", "2a", 0.4916, 0.8639, 0.3881], ["O", "2a", 0.2774, 0.086, 0.0317], ["N", "2a", 0.3406, 0.5906, 0.0475]], "relaxed_in": "r²SCAN+rVV10", "starting_structure": "a measured one from the Crystallography Open Database"}, "values": {"mean_charges_e": {"C": 0.06, "H": 0.09, "O": -1.19, "N": -1.12}, "charges_of_unlike_sites_e": {"C1": -0.02, "C2": -0.05, "C3": -0.03, "C4": -0.09, "C5": -0.08, "C6": 0.36, "C7": -0.05, "C8": 0.54, "C9": 0.02, "C10": 0.05, "C11": 0.0, "H1": 0.04, "H2": 0.01, "H3": 0.02, "H4": 0.03, "H5": 0.03, "H6": 0.03, "H7": 0.04, "H8": 0.02, "H9": 0.02, "H10": 0.03, "H11": 0.02, "H12": 0.61, "H13": 0.39, "H14": 0.0, "H15": 0.0, "H16": 0.39, "H17": -0.01, "H18": 0.0, "H19": 0.0}, "mean_basin_volumes_Å3": {"C": 9.0, "H": 6.1, "O": 16.0, "N": 13.3}}, "ground_state": {"method": "r²SCAN+rVV10", "program": "our DFT code", "energy_above_hull_meV_per_atom": 124, "magnetic_order": "none"}, "notes_on_the_results": {"notes": ["The remaining notes are on the crystal's structure and ground state.", "Its volume ends 7% smaller than in the measured structure from which it began. The calculation leaves out thermal and zero-point expansion."]}, "run_times": {"this_property": ["Our DFT code, r²SCAN+rVV10 single point with Bader charges (64 atoms, 80 k-points): 36 s on 16 vCPUs (AMD EPYC)."]}}